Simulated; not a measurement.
{"formula": "Mg2Si", "space_group": "Fm-3m", "property": "core-level binding energy in X-ray photoemission", "of": {"line": "Si 2p3/2"}, "method": {"name": "HSE06 without the valence electrons' spin–orbit coupling, with a core electron taken out of one atom in a supercell of 24 atoms, and the valence electrons relaxed (ΔSCF)", "program": "dft", "known_error": "In our tests without moments, this calculation in HSE06 missed 25 measured lines of B to Ti by 0.45 eV on average, mostly on the low side."}, "notes": ["The hole leaves the supercell charged. The DFT code adds 0.20 eV for its periodic images, with the electrons' permittivity of 12.8 that it gives in r²SCAN.", "Counted from the valence band's top, an energy tells as much of that top as of the atom's charge, and a spectrum that is counted from the Fermi level would lie higher.", "The energies are the calculation's own, with no measured line to set their scale. In the supercell, the DFT code's search for a lower state of the electrons was off. Satellites, vibrations and surfaces are left out."], "caution": "The crystal's structure or ground state is in some doubt; see the notes after the results.", "structure": {"cell": {"a": 6.338}, "sites": [["Mg", "8c", 0.25, 0.25, 0.25], ["Si", "4a", 0, 0, 0]], "relaxed_in": "r²SCAN", "starting_structure": "a measured one from the Crystallography Open Database"}, "values": {"binding_energy_from_the_valence_band_top_eV": 98.26, "counted_from": "the valence band's top"}, "ground_state": {"method": "r²SCAN", "program": "dft", "energy_above_hull_meV_per_atom": 0, "magnetic_order": "none"}, "notes_on_the_results": {"notes": ["The same calculation in plain r²SCAN gives 99.98 eV. Part of that difference is the core's own, and alike in all of the element's crystals.", "The remaining notes are on the crystal's structure and ground state.", "In r²SCAN, a gap as narrow as this crystal's is often half the real one, or less."]}, "run_times": {"this_property": ["HSE06 single point (3 atoms, 128 k-points): 5 s on 16 vCPUs (AMD EPYC).", "r²SCAN DFPT permittivity and Born charges with their ground state (3 atoms, 8×8×8 k-mesh, 8×8×8 k-mesh for the density and further k-points of its own for the field's response): 8 s on 4 vCPUs (AMD EPYC).", "pydefect, image-charge correction: 2 s on 4 vCPUs (AMD EPYC).", "HSE06 ΔSCF core-level binding energy from a ground state and a spin-polarised core-hole run (24 atoms, 16 k-points): 78 s on 16 vCPUs (AMD EPYC).", "r²SCAN single point (3 atoms, 128 k-points): 3 s on 4 vCPUs (AMD EPYC).", "r²SCAN ΔSCF core-level binding energy from a ground state and a spin-polarised core-hole run (24 atoms, 16 k-points): 9 s on 16 vCPUs (AMD EPYC).", "Together these used 25 vCPU-minutes."]}}